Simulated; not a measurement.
{"material": "amorphous Sn₄₉In₃₄Mg₁₇ oxide", "family": "amorphous oxide semiconductors", "design": {"base": "Sn", "second": "In", "second_percent": 34, "third": "Mg", "third_percent": 17, "fourth": null, "fourth_percent": 0}, "nominal_atomic_percent": {"In": 12.78, "Mg": 6.39, "O": 62.41, "Sn": 18.42}, "method": "One cell of this glass, which learned potentials quenched from the melt and DFT then relaxed. One cell's values scatter about the glass's. Springs kept the hot anions from pairing. So fast a quench leaves more disorder than a real glass has, and the composition may really crystallise or unmix. VASP then calculated the cells in r²SCAN+rVV10 at one k-point, without spin. A cell counts as relaxed if no force is over 0.15 eV/Å. A learned potential proposes how the ions follow a strain or a field, and directions in which it slides are pinned. That can leave one cell's modulus a fifth too high. The moduli are Voigt's averages, an upper bound. Neighbours are counted within 1.32 times the cation's usual distance to its three nearest anions, and their means are over the cations. The mean bond length averages each kind of bond's median. The formation energy is from the elements' crystals and molecules, whose runs had their own cutoff and k-meshes, with no correction. The electrons' responses are plain r²SCAN's. ε∞ is from our DFT code, by perturbation theory on a 3×3×3 mesh, with the cells as VASP had relaxed them. The ions' part of κ is VASP's, with Born charges from a finite field at one k-point. The spectrum is VASP's, of independent electrons on a 3×3×3 mesh, with the empty bands raised by HSE06's shift. Tauc's line is fitted where α is 30,000 to 200,000 per cm, and no gap is given where it ends well below the cells' lowest transitions. The index is at 633 nm, from our DFT code's ε∞, with that spectrum's dispersion.", "check_against_measurements": {"summary": "Against measurements on dense films and bulk glasses of oxides and oxynitrides, this method's mean error, and its root-mean-square error in a change, were: density 1% low and 5% (45 cases); Young's modulus 18% low and 21% (29 cases); index 1% high and 3% (34 cases); dielectric constant κ 3% low and 37% (76 cases); Tauc gap 13% low and 23% (31 cases, and 1 with no value). Over amorphous materials of all sorts, they were 1% high and 2% for 50 bond lengths, and 1% high and 13% for 53 coordination numbers. No formation energy or thermal conductivity was compared. Those cases had ε∞ from VASP's finite field at one k-point, so the index and κ with our DFT code's ε∞ haven't been compared with measurements.", "properties": {"density": {"bar": "met", "least_change_taken_as_resolved": "12%"}, "Young's modulus": {"bar": "missed, with an error in a change of 21% (23% among films), against a bar of 11% and 64% for predicting no change", "least_change_taken_as_resolved": "26%"}, "refractive index": {"bar": "missed, with an error in a change of 4.1% among films, against a bar of 3.5% and 19% for predicting no change", "least_change_taken_as_resolved": "7%"}, "dielectric constant κ": {"bar": "missed, with an error in a change of 37% (45% among films), against a bar of 15% and 90% for predicting no change", "least_change_taken_as_resolved": "57%"}, "mean bond length": {"bar": "missed, with an error in a change of 2.7% among films, against a bar of 2% and 22% for predicting no change", "least_change_taken_as_resolved": "4%"}, "mean coordination number": {"bar": "missed, with an error in a change of 13% (15% among films), against a bar of 10% and 69% for predicting no change", "least_change_taken_as_resolved": "17%"}}}, "atoms_in_the_cell": {"In": 12, "Mg": 6, "O": 60, "Sn": 18}, "density_g_per_cm3": 6.091, "youngs_modulus_gpa": 106.046, "mean_coordination": 5.472, "mean_bond_length_angstrom": 2.088, "formation_energy_ev_per_atom": -1.904, "static_dielectric_constant": 12.472, "refractive_index": 2.061, "bulk_modulus_gpa": 105.077, "shear_modulus_gpa": 39.813, "electronic_dielectric_constant": 4.044, "hse06_gap_between_levels_at_gamma_ev": 2.466, "failures": [], "structure_from_the_learned_potential": {"cubic_cell_side_angstrom": 10.818, "positions_angstrom": {"In": [[7.704, 3.855, 8.772], [0.134, 8.203, 1.162], [2.494, 5.366, 0.177], [3.664, 8.641, 1.46], [0.027, 2.297, 6.651], [8.194, 8.82, 10.016], [4.551, 1.664, 10.376], [8.34, 1.697, 0.377], [9.321, 5.613, 6.316], [10.43, 8.902, 7.247], [5.221, 10.334, 5.121], [6.484, 4.984, 5.699]], "Mg": [[2.749, 2.013, 4.157], [1.733, 2.921, 9.621], [4.163, 7.236, 5.958], [8.808, 5.597, 2.574], [7.994, 0.291, 7.958], [7.232, 8.183, 6.889]], "O": [[7.295, 6.62, 1.874], [2.604, 5.397, 4.51], [4.979, 2.562, 8.208], [2.271, 1.266, 0.03], [5.886, 0.634, 3.337], [10.374, 4.43, 2.609], [10.774, 4.264, 7.366], [1.499, 9.22, 8.086], [2.217, 4.828, 2.1], [6.644, 3.166, 4.54], [3.573, 3.551, 10.311], [1.239, 7.045, 10.263], [0.42, 9.625, 5.298], [5.611, 4.462, 1.799], [9.407, 9.884, 8.731], [3.868, 0.264, 8.78], [8.099, 2.911, 2.148], [6.24, 7.835, 10.367], [9.348, 0.976, 6.692], [1.956, 7.739, 2.569], [0.701, 9.974, 0.143], [7.865, 9.112, 3.165], [1.876, 2.824, 5.749], [6.084, 4.786, 9.738], [0.787, 4.443, 10.212], [6.021, 8.362, 5.396], [10.275, 1.674, 1.17], [2.316, 6.677, 6.899], [2.636, 3.824, 7.888], [9.66, 3.088, 4.958], [9.466, 7.402, 10.759], [3.498, 8.902, 4.945], [1.058, 1.705, 3.233], [8.873, 0.85, 3.873], [3.163, 8.888, 10.201], [6.129, 1.721, 0.889], [6.754, 0.527, 6.226], [3.704, 6.153, 9.49], [3.671, 0.892, 5.562], [0.063, 9.801, 2.736], [7.978, 5.998, 4.421], [2.713, 10.387, 2.478], [7.869, 1.839, 9.241], [4.167, 6.522, 1.316], [6.827, 9.512, 8.409], [8.838, 8.778, 5.883], [4.138, 3.027, 3.308], [5.201, 6.143, 4.216], [5.39, 8.744, 2.611], [4.759, 5.312, 6.773], [5.063, 10.265, 0.326], [7.831, 3.63, 6.767], [7.539, 6.255, 7.164], [1.5, 1.411, 8.211], [0.224, 5.846, 5.211], [8.028, 10.385, 0.639], [4.284, 8.267, 7.796], [10.245, 7.009, 2.694], [8.821, 4.777, 10.149], [10.279, 6.871, 7.891]], "Sn": [[1.942, 10.571, 9.466], [4.439, 4.523, 8.579], [6.487, 10.259, 1.862], [6.7, 7.476, 3.659], [3.326, 1.865, 7.226], [6.078, 2.661, 2.692], [4.021, 5.038, 3.012], [6.004, 6.043, 0.494], [7.97, 1.946, 5.49], [5.072, 9.254, 9.32], [9.426, 9.78, 4.247], [2.537, 7.563, 8.645], [10.353, 5.897, 9.645], [1.079, 0.535, 1.597], [1.688, 4.881, 6.336], [9.97, 2.539, 3.039], [1.855, 9.254, 3.968], [0.892, 5.789, 3.315]]}}, "structure_relaxed_by_dft": {"cubic_cell_side_angstrom": 10.8, "positions_angstrom": {"In": [[7.687, 3.853, 8.747], [0.123, 8.184, 1.151], [2.492, 5.362, 0.181], [3.653, 8.616, 1.464], [0.022, 2.287, 6.641], [8.18, 8.814, 10.002], [4.547, 1.66, 10.364], [8.326, 1.719, 0.375], [9.303, 5.602, 6.291], [10.412, 8.894, 7.233], [5.214, 10.31, 5.11], [6.462, 4.965, 5.681]], "Mg": [[2.744, 2.014, 4.157], [1.718, 2.91, 9.614], [4.153, 7.226, 5.943], [8.788, 5.564, 2.562], [7.984, 0.291, 7.941], [7.217, 8.153, 6.885]], "O": [[7.288, 6.61, 1.872], [2.609, 5.385, 4.512], [4.988, 2.564, 8.182], [2.274, 1.259, 0.039], [5.874, 0.635, 3.322], [10.377, 4.421, 2.615], [10.747, 4.257, 7.356], [1.5, 9.209, 8.064], [2.21, 4.803, 2.098], [6.613, 3.149, 4.539], [3.567, 3.539, 10.299], [1.231, 7.039, 10.257], [0.424, 9.641, 5.304], [5.604, 4.461, 1.796], [9.401, 9.874, 8.723], [3.858, 0.27, 8.75], [8.093, 2.935, 2.156], [6.222, 7.835, 10.361], [9.342, 0.941, 6.655], [1.953, 7.705, 2.595], [0.694, 9.953, 0.145], [7.851, 9.102, 3.165], [1.868, 2.824, 5.736], [6.078, 4.799, 9.71], [0.787, 4.444, 10.19], [6.007, 8.338, 5.392], [10.264, 1.676, 1.159], [2.309, 6.665, 6.893], [2.629, 3.816, 7.882], [9.647, 3.085, 4.953], [9.431, 7.38, 10.735], [3.489, 8.889, 4.942], [1.054, 1.682, 3.246], [8.846, 0.853, 3.849], [3.159, 8.883, 10.189], [6.134, 1.747, 0.874], [6.743, 0.516, 6.213], [3.697, 6.146, 9.472], [3.673, 0.895, 5.55], [0.055, 9.777, 2.731], [7.97, 5.973, 4.415], [2.706, 10.357, 2.467], [7.875, 1.838, 9.213], [4.156, 6.513, 1.315], [6.82, 9.496, 8.387], [8.822, 8.738, 5.864], [4.133, 3.022, 3.305], [5.191, 6.134, 4.205], [5.383, 8.722, 2.601], [4.737, 5.296, 6.753], [5.07, 10.275, 0.315], [7.824, 3.614, 6.748], [7.517, 6.229, 7.161], [1.487, 1.402, 8.199], [0.228, 5.847, 5.199], [8.028, 10.379, 0.637], [4.281, 8.254, 7.78], [10.215, 6.993, 2.683], [8.808, 4.743, 10.15], [10.253, 6.862, 7.873]], "Sn": [[1.934, 10.551, 9.453], [4.431, 4.516, 8.563], [6.487, 10.234, 1.86], [6.699, 7.461, 3.658], [3.324, 1.856, 7.221], [6.07, 2.663, 2.684], [4.011, 5.027, 3.007], [5.994, 6.038, 0.494], [7.953, 1.94, 5.476], [5.068, 9.247, 9.303], [9.409, 9.775, 4.245], [2.533, 7.555, 8.634], [10.323, 5.885, 9.623], [1.072, 0.532, 1.596], [1.686, 4.872, 6.324], [9.959, 2.537, 3.036], [1.847, 9.24, 3.969], [0.897, 5.792, 3.309]]}}, "run_times": ["r²SCAN response to a field in our DFT code, 4 runs (96 to 103 atoms): 28 to 29 s each on one H100."]}